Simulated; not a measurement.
{"formula": "Ba4GeAsP3", "space_group": "P-43n", "property": "random alloy", "of": {"alloy": "Ba4Ge(As1-xPx)4", "x": 0.75}, "method": {"name": "r²SCAN+rVV10 on a special quasirandom cell of 72 atoms, at 0 K and without the entropy of mixing; the gap is HSE06's without spin–orbit coupling, from that cell's highest filled level to its lowest empty one", "program": "The DFT code, and icet 4.0 for the arrangement", "known_error": "In our tests on 150 semiconductors to which it gave 1 to 4 eV, HSE06 missed the measured gap by 0.3 eV on average, and was up to about 1 eV too narrow in ionic ones."}, "notes": ["The gap is that of one small arrangement, whose outermost levels may lie on a few atoms, so it can differ in a larger cell.", "Neither end member was found to have moments, and the cell was calculated without spin.", "As is spread evenly over 2 kinds of site, though real atoms may prefer one."], "structure": {"cell": {"a": 13.173}, "sites": [["Ba", "8e", 0.1448, 0.1448, 0.1448], ["Ba", "24i", 0.0953, 0.3552, 0.8678], ["Ge", "2a", 0, 0, 0], ["Ge", "6c", 0.25, 0.5, 0], [{"As": 0.25, "P": 0.75}, "8e", 0.3951, 0.3951, 0.3951], [{"As": 0.25, "P": 0.75}, "24i", 0.1038, 0.3493, 0.6127]], "relaxed_in": "r²SCAN+rVV10", "starting_structure": "one between the relaxed Ba4GeAs4 and Ba4GeP4, both begun in the structure of Ba4GeAs4, which is a measured one from the Crystallography Open Database"}, "values": {"band_gap_eV": 1.58, "mixing_energy_meV_per_atom": 1.5, "interaction_parameter_eV_per_shared_site": 0.018, "formation_energy_eV_per_atom": -1.166, "density_g_per_cm3": 4.59, "volume_Å3_per_atom": 31.75, "volume_above_vegards_law_percent": 0.0, "mean_nearest_neighbour_distances_Å": {"Ge–As": 2.49, "Ge–P": 2.37}}, "ground_state": {"method": "r²SCAN+rVV10", "program": "dft", "energy_above_hull_meV_per_atom": 3}, "notes_on_the_results": {"notes": ["The distances are means over each shared site's nearest atom.", "The structure is the supercell's average, in Ba4GeAs4's symmetry, and the atoms lie up to 0.09 Å from its sites. A learned potential took the relaxation's first steps, and DFT finished it.", "The formation energy is relative to bcc Ba, diamond Ge, grey As and black P (measured enthalpies usually start from red P or else from white P, which lies higher)."]}, "run_times": {"this_property": ["The learned potential PET-MAD, first guess at the structure, which DFT may not use, 2 runs (72 atoms): 12 to 16 s each on 4 vCPUs (Intel Xeon).", "r²SCAN+rVV10 single point (72 atoms, 4 k-points, spin-polarised): 2.1 min on 4 vCPUs (Intel Xeon 6975P-C).", "r²SCAN+rVV10 single point, 4 runs (72 atoms): from 15 s (4 k-points, spin-polarised) to 97 s (16 k-points) on 16 vCPUs, summing to 3.3 min.", "r²SCAN+rVV10 relaxation (72 atoms, 4 k-points, 5 steps): 2.0 min on 4 vCPUs (Intel Xeon Platinum 8488C).", "r²SCAN+rVV10 relaxation, 2 runs (72 atoms, 4 k-points): 21 s (5 steps) and 32 s (4 steps) on 16 vCPUs.", "r²SCAN+rVV10 single point with band energies (72 atoms, 4 k-points, bands at 21 k-points): 8 s on one H100 GPU.", "r²SCAN+rVV10 single point with band energies, 6 runs (72 atoms, 4 k-points): from 39 s (bands at 7 k-points) to 4.0 min (bands at 33 k-points) on 16 vCPUs, summing to 12 min.", "The learned potential PET-MAD, relaxations of the shaken end members, with the choice of their supercell (72 atoms): 46 s on 4 vCPUs (Intel Xeon).", "icet and the learned potential PET-MAD, search for a special quasirandom structure, and its relaxation to start DFT from (72 atoms): 61 s on 4 vCPUs (Intel Xeon).", "HSE06 single point with band energies (72 atoms, 2 k-points, bands at 3 k-points): 1.9 min on 32 vCPUs (AMD EPYC).", "Together these used 5.7 vCPU-hours and 8 s of an H100.", "Its runs, timed or not, include those on its pure end members."]}}